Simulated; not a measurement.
{"formula": "InSn4Bi", "space_group": "C2/m", "property": "orbital make-up of the electronic states", "method": {"name": "r²SCAN, with Löwdin's projections of the states", "program": "our DFT code", "known_error": "In our tests on 61 crystals, our DFT code and VASP agreed within 0.05 eV on a centre and 1 point on a share nine times in ten, but another choice of orbitals often changes a share by 10 to 60% of itself, and typically moves a centre by 0.1 eV, or by 0.3 for an early metal's d and 0.7 for a metal's p."}, "notes": ["Our DFT code projects the states on free atoms' orbitals, made orthogonal by Löwdin's method, and our own script averages over energy, so counts and shares are approximate.", "A shell's centre is the mean energy of the middle 80% of its filled states, over all its element's atoms, and its marks are the means around their 10% and 90% points. Its count includes its share of the bonds, so a formally empty shell has one too.", "Energies are from the Fermi level, and states are counted down to −17 eV. A shell may have gaps between its marks, so its centre is a mean and needn't be a level. Weight in a distant band can pull a mark far out, and the centre too.", "Densities of states are of both spins, and are converged to about 5%, except beside narrow peaks and in dips. Those at the Fermi level are averaged over about 0.1 eV, so beside a steep edge they take in its tail.", "The rest of the states lies in shells that aren't named, such as most elements' outer s, or in no orbital, as between the atoms.", "These states are calculated without spin–orbit coupling, which would split Bi 6p, In 5p and Sn 5p.", "The remaining notes are on the crystal's structure and ground state.", "r²SCAN puts grey tin, the reference for Sn, about 0.1 eV per atom too far below white tin, the metal (against the real difference in Mehl et al., arXiv:2010.07168). So a metal's formation energy can be about 0.1 eV too high for each Sn atom, as our fit to measured intermetallics also finds, with a wide scatter. That changes its energy above the hull only where elemental Sn is a competing phase."], "caution": "The crystal's structure or ground state is in some doubt; see the notes after the results.", "structure": {"cell": {"a": 9.311, "b": 14.98, "c": 5.389, "beta": 112.99}, "sites": [["In", "4i", 0.1013, 0, 0.3111], ["Sn", "4g", 0, 0.202, 0], ["Sn", "4i", 0.3415, 0, 0.0324], ["Sn", "8j", 0.2203, 0.1718, 0.6852], ["Bi", "4h", 0, 0.3664, 0.5]], "relaxed_in": "r²SCAN", "starting_structure": "a calculated one from the Alexandria database"}, "values": {"filled_shells": {"In 5s": {"electrons_per_atom": 1.4, "centre_eV": -4.66, "lower_mark_eV": -8.2, "upper_mark_eV": -1.2}, "In 5p": {"electrons_per_atom": 1.7, "centre_eV": -3.78, "lower_mark_eV": -9.0, "upper_mark_eV": -0.6}, "Sn 5s": {"electrons_per_atom": 1.6, "centre_eV": -6.73, "lower_mark_eV": -9.5, "upper_mark_eV": -2.0}, "Sn 5p": {"electrons_per_atom": 2.4, "centre_eV": -3.07, "lower_mark_eV": -8.3, "upper_mark_eV": -0.6}, "Bi 6s": {"electrons_per_atom": 1.8, "centre_eV": -10.87, "lower_mark_eV": -12.1, "upper_mark_eV": -5.3}, "Bi 6p": {"electrons_per_atom": 3.0, "centre_eV": -2.75, "lower_mark_eV": -7.5, "upper_mark_eV": -0.5}}, "states_at_the_fermi_level_per_eV_per_atom": 0.49, "mean_states_per_eV_per_atom_in_ranges_from_the_fermi_level": {"−1.5 to 0 eV": 0.53, "−0.3 to 0 eV": 0.5, "0 to 0.3 eV": 0.53, "0 to 1.5 eV": 0.53}, "shares_at_the_fermi_level_percent": {"Sn 5p": 53, "Bi 6p": 19, "Sn 5s": 11, "In 5p": 10, "In 5s": 4, "Bi 6s": 1, "the rest": 3}, "states_at_the_fermi_level_per_eV_per_atom_of_its_element": {"In 5s": 0.12, "In 5p": 0.29, "Sn 5s": 0.077, "Sn 5p": 0.39, "Bi 6s": 0.036, "Bi 6p": 0.55}}, "ground_state": {"method": "r²SCAN", "program": "our DFT code", "energy_above_hull_meV_per_atom": 204, "magnetic_order": "none"}, "notes_on_the_results": {"notes": ["Within 1.5 eV of the Fermi level the density of states, per eV and atom and averaged over about 0.1 eV, is highest (0.58) at +1.30 eV. Within 1.5 eV of the Fermi level it is lowest (0.47) at +0.60 eV.", "The remaining notes are on the crystal's structure and ground state.", "Started from a learned potential's guess instead, DFT relaxes the crystal into another form, with space group C2/m and 28.92 Å³ per atom, which is 41 meV per atom lower, and which the energy above the hull doesn't count."]}, "run_times": {"this_property": ["Our DFT code, r²SCAN single point with density of states (12 atoms, 7×7×7 k-mesh, 13×13×13 k-mesh for the density of states): 2.3 min on 16 vCPUs (AMD EPYC)."]}}